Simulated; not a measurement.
{"formula": "TiNi3", "space_group": "P6_3/mmc", "property": "Bader charges", "method": {"name": "r²SCAN, with Bader's analysis of the density", "program": "our DFT code", "known_error": "In our tests on over 100 crystals, our DFT code's and VASP's mean charges of an element differed by 0.01 e in the median, and by about 0.3 e at most, in perchlorates, where our DFT code's match a calculation with all the electrons."}, "notes": ["A Bader charge is not an oxidation state: in a salt it's usually smaller, and in an alloy it also counts how the atoms share the space.", "Our own script averages the atoms' charges, and gives any maximum of the density on a bond between two like atoms of a non-metal or metalloid to those atoms.", "Electrons between the atoms, as in an electride, count as an atom's unless the density has a maximum there."], "values": {"mean_charges_e": {"Ti": 1.47, "Ni": -0.49}, "mean_basin_volumes_Å3": {"Ti": 8.9, "Ni": 12.2}}, "structure": {"cell": {"a": 5.053, "c": 8.237}, "sites": [["Ti", "2a", 0, 0, 0], ["Ti", "2c", "1/3", "2/3", 0.25], ["Ni", "6g", 0.5, 0, 0], ["Ni", "6h", 0.8278, 0.6556, 0.25]], "relaxed_in": "r²SCAN", "starting_structure": "a measured one from the Crystallography Open Database"}, "ground_state": {"method": "r²SCAN", "program": "our DFT code", "energy_above_hull_meV_per_atom": 0, "magnetic_order": "none"}, "run_times": {"this_property": ["Our DFT code, r²SCAN single point with Bader charges (16 atoms, 600 k-points): 36 s on 4 vCPUs (AMD EPYC)."]}}